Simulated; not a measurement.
{"series": "Ions by the loss of OH from M(OH)(OiPr), in the gas", "what_changes": "the central atom, M", "about": "These values are gathered from the members' own records, and the series may have further members that aren't given here. A pair of members is compared in the methods that have both. The methods disagree on it if two put it in opposite orders, each by more than any stated margin, and it's otherwise too close to tell if one is within that margin. Signs are counted likewise. A percentage is null where the mean size is within the margin. Agreement between methods doesn't show that they're right.", "quantities": [{"quantity": "the threshold at 0 K of dissociative attachment, with the electron on what is lost, in eV", "methods_and_checks": ["A threshold is the least energy that an electron has to bring for the parts at rest, with no barrier or resonance calculated, and a negative one means that the step gives out energy. Single points in PySCF, in a triple-zeta basis with diffuse functions (quadruple zeta for CCSD(T)), on ωB97X-D3(BJ) structures, with a shared spin–orbit shift and, unless the value is vertical, zero-point energy. A member may never have been made. Each ion has the lowest form that any start reached. Other isomers weren't searched for, and may lie lower. Thresholds of attachment aren't checked against measurements."], "members": [{"member": "e⁻ + Mg(OH)(OiPr) → Mg(OiPr) + OH⁻", "ωB97M-V": 2.96, "PBE0-D3(BJ)": 2.78, "r²SCAN-D4": 2.81, "B2GP-PLYP-D3(BJ)": 2.84, "CCSD(T)": 2.93}, {"member": "e⁻ + Ge(OH)(OiPr) → Ge(OiPr) + OH⁻", "ωB97M-V": 2.8, "PBE0-D3(BJ)": 2.8, "r²SCAN-D4": 2.82, "B2GP-PLYP-D3(BJ)": 2.76, "CCSD(T)": 2.78}, {"member": "e⁻ + Sn(OH)(OiPr) → Sn(OiPr) + OH⁻", "ωB97M-V": 2.38, "PBE0-D3(BJ)": 2.39, "r²SCAN-D4": 2.42, "B2GP-PLYP-D3(BJ)": 2.34, "CCSD(T)": 2.36}, {"member": "e⁻ + S(OH)(OiPr) → S(OiPr) + OH⁻", "ωB97M-V": 1.41, "PBE0-D3(BJ)": 1.43, "r²SCAN-D4": 1.36, "B2GP-PLYP-D3(BJ)": 1.24, "CCSD(T)": 1.3}, {"member": "e⁻ + Se(OH)(OiPr) → Se(OiPr) + OH⁻", "ωB97M-V": 1.12, "PBE0-D3(BJ)": 1.19, "r²SCAN-D4": 1.15, "B2GP-PLYP-D3(BJ)": 1.04, "CCSD(T)": 1.1}, {"member": "e⁻ + Te(OH)(OiPr) → Te(OiPr) + OH⁻", "ωB97M-V": 1.12, "PBE0-D3(BJ)": 1.18, "r²SCAN-D4": 1.15, "B2GP-PLYP-D3(BJ)": 1.07, "CCSD(T)": 1.13}], "agreement": {"margin": 0.05, "all methods": {"on_each_member's_sign": {"agree": 6, "disagree": 0}, "on_each_pair's_order": {"agree": 13, "disagree": 0, "too_close_to_tell": 2}}, "PBE0-D3(BJ) against ωB97M-V": {"on_each_member's_sign": {"agree": 6, "disagree": 0}, "on_each_pair's_order": {"agree": 13, "disagree": 0, "too_close_to_tell": 2}, "mean_difference": -0.00333, "mean_absolute_difference_as_percent_of_the_mean_size": 2.9, "mean_absolute_difference_in_changes_between_members_as_percent_of_their_mean_size": 9.5}, "r²SCAN-D4 against ωB97M-V": {"on_each_member's_sign": {"agree": 6, "disagree": 0}, "on_each_pair's_order": {"agree": 13, "disagree": 0, "too_close_to_tell": 2}, "mean_difference": -0.0133, "mean_absolute_difference_as_percent_of_the_mean_size": 2.7, "mean_absolute_difference_in_changes_between_members_as_percent_of_their_mean_size": 7.9}, "B2GP-PLYP-D3(BJ) against ωB97M-V": {"on_each_member's_sign": {"agree": 6, "disagree": 0}, "on_each_pair's_order": {"agree": 14, "disagree": 0, "too_close_to_tell": 1}, "mean_difference": -0.0833, "mean_absolute_difference_as_percent_of_the_mean_size": 4.2, "mean_absolute_difference_in_changes_between_members_as_percent_of_their_mean_size": 6.0}, "CCSD(T) against ωB97M-V": {"on_each_member's_sign": {"agree": 6, "disagree": 0}, "on_each_pair's_order": {"agree": 14, "disagree": 0, "too_close_to_tell": 1}, "mean_difference": -0.0317, "mean_absolute_difference_as_percent_of_the_mean_size": 1.8, "mean_absolute_difference_in_changes_between_members_as_percent_of_their_mean_size": 4.1}}}, {"quantity": "the threshold at 0 K of dissociative ionisation, in eV", "methods_and_checks": ["A threshold is the least energy that an electron has to bring for the parts at rest, with no barrier or resonance calculated, and a negative one means that the step gives out energy. Single points in PySCF, in a triple-zeta basis with diffuse functions (quadruple zeta for CCSD(T)), on ωB97X-D3(BJ) structures, with a shared spin–orbit shift and, unless the value is vertical, zero-point energy. A member may never have been made. Each ion has the lowest form that any start reached. Other isomers weren't searched for, and may lie lower. The check that follows covers only the members that are marked as within it. On 16 measured thresholds of dissociative ionisation (of halomethanes, three hydrides and three carbonyls), ωB97M-V is off by a mean of 0.25 eV (2.1%), which passes the limit of 3% that was set beforehand, as do its trends."], "members": [{"member": "e⁻ + Mg(OH)(OiPr) → Mg(OiPr)⁺ (rearranged) + OH + 2 e⁻", "note": "Mg(OiPr)⁺ has 1 new Mg–C contact at a bonding distance (2.31 Å). So this value isn't comparable with an intact ion's.", "ωB97M-V": 11.69, "PBE0-D3(BJ)": 11.53, "r²SCAN-D4": 11.56, "B2GP-PLYP-D3(BJ)": 11.75, "CCSD(T)": 11.82}, {"member": "e⁻ + Ge(OH)(OiPr) → Ge(OiPr)⁺ + OH + 2 e⁻", "ωB97M-V": 10.73, "PBE0-D3(BJ)": 10.72, "r²SCAN-D4": 10.78, "B2GP-PLYP-D3(BJ)": 10.71, "CCSD(T)": 10.84}, {"member": "e⁻ + Sn(OH)(OiPr) → Sn(OiPr)⁺ + OH + 2 e⁻", "ωB97M-V": 10.38, "PBE0-D3(BJ)": 10.29, "r²SCAN-D4": 10.37, "B2GP-PLYP-D3(BJ)": 10.3, "CCSD(T)": 10.44}, {"member": "e⁻ + S(OH)(OiPr) → S(OiPr)⁺ + OH + 2 e⁻", "ωB97M-V": 11.55, "PBE0-D3(BJ)": 11.38, "r²SCAN-D4": 11.22, "B2GP-PLYP-D3(BJ)": 11.31, "CCSD(T)": 11.56}, {"member": "e⁻ + Se(OH)(OiPr) → Se(OiPr)⁺ + OH + 2 e⁻", "ωB97M-V": 11.22, "PBE0-D3(BJ)": 11.1, "r²SCAN-D4": 11.02, "B2GP-PLYP-D3(BJ)": 11.08, "CCSD(T)": 11.3}, {"member": "e⁻ + Te(OH)(OiPr) → Te(OiPr)⁺ + OH + 2 e⁻", "ωB97M-V": 10.89, "PBE0-D3(BJ)": 10.75, "r²SCAN-D4": 10.69, "B2GP-PLYP-D3(BJ)": 10.77, "CCSD(T)": 10.96}], "agreement": {"margin": 0.05, "all methods": {"on_each_member's_sign": {"agree": 6, "disagree": 0}, "on_each_pair's_order": {"agree": 14, "disagree": 1}}, "PBE0-D3(BJ) against ωB97M-V": {"on_each_member's_sign": {"agree": 6, "disagree": 0}, "on_each_pair's_order": {"agree": 14, "disagree": 0, "too_close_to_tell": 1}, "mean_difference": -0.115, "mean_absolute_difference_as_percent_of_the_mean_size": 1.0, "mean_absolute_difference_in_changes_between_members_as_percent_of_their_mean_size": 11.0}, "r²SCAN-D4 against ωB97M-V": {"on_each_member's_sign": {"agree": 6, "disagree": 0}, "on_each_pair's_order": {"agree": 14, "disagree": 1}, "mean_difference": -0.137, "mean_absolute_difference_as_percent_of_the_mean_size": 1.4, "mean_absolute_difference_in_changes_between_members_as_percent_of_their_mean_size": 27.2}, "B2GP-PLYP-D3(BJ) against ωB97M-V": {"on_each_member's_sign": {"agree": 6, "disagree": 0}, "on_each_pair's_order": {"agree": 15, "disagree": 0}, "mean_difference": -0.09, "mean_absolute_difference_as_percent_of_the_mean_size": 1.0, "mean_absolute_difference_in_changes_between_members_as_percent_of_their_mean_size": 20.3}, "CCSD(T) against ωB97M-V": {"on_each_member's_sign": {"agree": 6, "disagree": 0}, "on_each_pair's_order": {"agree": 15, "disagree": 0}, "mean_difference": 0.0767, "mean_absolute_difference_as_percent_of_the_mean_size": 0.7, "mean_absolute_difference_in_changes_between_members_as_percent_of_their_mean_size": 8.1}}}, {"quantity": "the threshold at 0 K of dissociative attachment, with the electron on what remains, in eV", "methods_and_checks": ["A threshold is the least energy that an electron has to bring for the parts at rest, with no barrier or resonance calculated, and a negative one means that the step gives out energy. Single points in PySCF, in a triple-zeta basis with diffuse functions (quadruple zeta for CCSD(T)), on ωB97X-D3(BJ) structures, with a shared spin–orbit shift and, unless the value is vertical, zero-point energy. A member may never have been made. Each ion has the lowest form that any start reached. Other isomers weren't searched for, and may lie lower. Thresholds of attachment aren't checked against measurements."], "members": [{"member": "e⁻ + Mg(OH)(OiPr) → Mg(OiPr)⁻ + OH", "ωB97M-V": 3.37, "PBE0-D3(BJ)": 3.16, "r²SCAN-D4": 3.3, "B2GP-PLYP-D3(BJ)": 3.44, "CCSD(T)": 3.44}, {"member": "e⁻ + Ge(OH)(OiPr) → Ge(OiPr)⁻ + OH", "ωB97M-V": 3.87, "PBE0-D3(BJ)": 3.62, "r²SCAN-D4": 3.6, "B2GP-PLYP-D3(BJ)": 3.88, "CCSD(T)": 3.86}, {"member": "e⁻ + Sn(OH)(OiPr) → Sn(OiPr)⁻ + OH", "ωB97M-V": 3.16, "PBE0-D3(BJ)": 2.95, "r²SCAN-D4": 2.95, "B2GP-PLYP-D3(BJ)": 3.19, "CCSD(T)": 3.16}, {"member": "e⁻ + S(OH)(OiPr) → S(OiPr)⁻ + OH", "ωB97M-V": 1.48, "PBE0-D3(BJ)": 1.48, "r²SCAN-D4": 1.45, "B2GP-PLYP-D3(BJ)": 1.41, "CCSD(T)": 1.41}, {"member": "e⁻ + Se(OH)(OiPr) → Se(OiPr)⁻ + OH", "ωB97M-V": 1.02, "PBE0-D3(BJ)": 1.03, "r²SCAN-D4": 1.02, "B2GP-PLYP-D3(BJ)": 1.02, "CCSD(T)": 1.03}, {"member": "e⁻ + Te(OH)(OiPr) → Te(OiPr)⁻ + OH", "ωB97M-V": 0.95, "PBE0-D3(BJ)": 0.94, "r²SCAN-D4": 0.97, "B2GP-PLYP-D3(BJ)": 1.0, "CCSD(T)": 1.01}], "agreement": {"margin": 0.05, "all methods": {"on_each_member's_sign": {"agree": 6, "disagree": 0}, "on_each_pair's_order": {"agree": 14, "disagree": 0, "too_close_to_tell": 1}}, "PBE0-D3(BJ) against ωB97M-V": {"on_each_member's_sign": {"agree": 6, "disagree": 0}, "on_each_pair's_order": {"agree": 15, "disagree": 0}, "mean_difference": -0.112, "mean_absolute_difference_as_percent_of_the_mean_size": 5.0, "mean_absolute_difference_in_changes_between_members_as_percent_of_their_mean_size": 9.1}, "r²SCAN-D4 against ωB97M-V": {"on_each_member's_sign": {"agree": 6, "disagree": 0}, "on_each_pair's_order": {"agree": 14, "disagree": 0, "too_close_to_tell": 1}, "mean_difference": -0.0933, "mean_absolute_difference_as_percent_of_the_mean_size": 4.3, "mean_absolute_difference_in_changes_between_members_as_percent_of_their_mean_size": 9.1}, "B2GP-PLYP-D3(BJ) against ωB97M-V": {"on_each_member's_sign": {"agree": 6, "disagree": 0}, "on_each_pair's_order": {"agree": 14, "disagree": 0, "too_close_to_tell": 1}, "mean_difference": 0.015, "mean_absolute_difference_as_percent_of_the_mean_size": 1.7, "mean_absolute_difference_in_changes_between_members_as_percent_of_their_mean_size": 3.7}, "CCSD(T) against ωB97M-V": {"on_each_member's_sign": {"agree": 6, "disagree": 0}, "on_each_pair's_order": {"agree": 14, "disagree": 0, "too_close_to_tell": 1}, "mean_difference": 0.01, "mean_absolute_difference_as_percent_of_the_mean_size": 1.6, "mean_absolute_difference_in_changes_between_members_as_percent_of_their_mean_size": 3.9}}}]}